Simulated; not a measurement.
{"formula": "ThAu2In", "space_group": "Fm-3m", "property": "surface energy and work function", "of": {"face": "(1 1 1)", "terminations": ["In, with Au at 1.03 Å beneath it as cut", "Au, with Th at 1.03 Å beneath it as cut"]}, "method": {"name": "r²SCAN on a slab", "program": "dft", "known_error": "In our r²SCAN tests, work functions were 0.2 eV too low on average and up to 0.7 (37 faces of 16 crystals), and five elements' mean surface energies within 21% of measurement; compounds' are untested."}, "notes": ["The surface stress is rough: in our test on one face of a metal, it went from 0.8 to 1.9 N/m with the mesh and the thickness.", "The cut breaks 18.1 Au–In (3.09 Å), 13.6 Au–Au (3.57 Å), 13.6 Th–In (3.57 Å) and 9.0 Th–Au (3.09 Å) bonds per nm², for the two new faces together.", "The slab's two sides differ, so its energy and stress are their means, and any pair of numbers is in the order of the terminations.", "The slab is bare and stoichiometric. A learned potential (PET-OMat) chose its cut and starting positions, from which r²SCAN relaxed it, with its middle held. A reconstruction may have been missed, and no other thickness was tried.", "The values leave out spin–orbit coupling."], "values": {"mean_surface_energy_J_per_m2": 1.04, "work_function_eV": [4.41, 4.17], "mean_tensile_surface_stress_averaged_over_directions_N_per_m": 1.8, "outer_atoms_move_out_from_slab_middle_A": [{"In": -0.22}, {"Au": -0.34}]}, "structure": {"cell": {"a": 7.145}, "sites": [["Th", "4a", 0, 0, 0], ["Au", "8c", 0.25, 0.25, 0.25], ["In", "4b", 0.5, 0.5, 0.5]], "relaxed_in": "r²SCAN", "starting_structure": "a measured one from the Crystallography Open Database", "slab": {"atoms": 16, "thickness_A": 16.5, "surface_cell": {"a": 5.05, "b": 5.05, "gamma": 120.0}}}, "ground_state": {"method": "r²SCAN", "program": "dft", "energy_above_hull_meV_per_atom": 0, "magnetic_order": "none"}, "notes_on_the_results": {"notes": ["Another cut of this face gives 1.05 J/m²."]}, "run_times": {"this_property": ["The learned potential PET-OMat, first guess at the structure, which DFT may not use (4 atoms): 8 s on 4 vCPUs (AMD EPYC).", "The learned potential PET-OMat, screening and relaxations of candidate slabs, 3 runs (at most 112 atoms): from 26 s (1 face) to 83 s (8 faces) on 16 vCPUs, summing to 2.3 min.", "r²SCAN relaxation in a fixed cell (24 atoms, 48 k-points, cell with vacuum, 7 steps): 5 s on one H100 GPU.", "r²SCAN relaxation in a fixed cell, 4 runs (cell with vacuum): from 19 s (16 atoms, 64 k-points, 5 steps) to 63 s (32 atoms, 40 k-points, 7 steps) on 16 vCPUs (AMD EPYC), summing to 2.1 min.", "r²SCAN single point, 5 runs: from 31 s (4 atoms, 1,936 k-points) to 3.3 min (24 atoms, 88 k-points, cell with vacuum) on 4 vCPUs (Intel Xeon), summing to 6.8 min.", "r²SCAN single point, 4 runs: from 15 s (16 atoms, 121 k-points, cell with vacuum) to 35 s (32 atoms, 77 k-points, cell with vacuum) on 16 vCPUs (AMD EPYC), summing to 95 s.", "Together these used 2.1 vCPU-hours and 5 s of an H100.", "These runs were for 5 cuts of its faces together."]}}